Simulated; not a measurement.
{"formula": "CaPd2As2", "space_group": "I4/mmm", "property": "relaxed structure and formation energy", "method": {"name": "r²SCAN", "program": "dft", "known_error": "On compounds other than oxides and halides in our tests, it missed measured formation enthalpies by 0.06 eV per atom and volumes by 1.6% on average. Its competing phases and elements may have used any of our builds. Put on one zero, their energies agreed within 0.13 meV per atom in nine of ten, but about one magnetic run in fifty ended in another state."}, "notes": ["A learned potential took the relaxation's first steps, and DFT finished it. No distortion of lower symmetry was looked for, except any that an order of spins or orbitals brings, so the crystal may be unstable against one.", "The hull is built from a list of measured and predicted phases of these elements, in the same method. Most of those were relaxed by a learned potential and then loosely by DFT, which in a few left the potential's cell as it was.", "In our tests the cohesive energies of 22 transition metals missed by 0.4 eV per atom on average, and a compound carries its elements' errors in proportion.", "The states at the Fermi level are averaged over about 0.1 eV.", "The formation energy is relative to fcc Ca, fcc Pd (ferromagnetic in r²SCAN, unlike the real metal; the moments lower that metal by about 10 meV per Pd atom) and black As (not its usual form).", "The relaxed crystal is itself among the listed phases, one from the Materials Project."], "structure": {"cell": {"a": 4.298, "c": 10.241}, "sites": [["Ca", "2a", 0, 0, 0], ["Pd", "4d", 0, 0.5, 0.25], ["As", "4e", 0, 0, 0.3804]], "relaxed_in": "r²SCAN", "before_relaxation": {"source": "a calculated one from the Materials Project", "space_group": "I4/mmm", "cell": {"a": 4.31, "c": 10.227}, "sites": [["Ca", "2a", 0, 0, 0], ["Pd", "4d", 0, 0.5, 0.25], ["As", "4e", 0, 0, 0.3797]]}}, "values": {"formation_energy_eV_per_atom": -0.799, "energy_above_hull_meV_per_atom": 15, "cohesive_energy_eV_per_atom": 4.0, "band_gap_eV": 0.0, "states_at_fermi_level_per_eV_per_atom": 0.35, "unenhanced_sommerfeld_coefficient_mJ_per_K2_per_mol_of_atoms": 0.83, "density_g_per_cm3": 7.07, "volume_Å3_per_atom": 18.92, "magnetic_order": "none", "dimensions_of_bonding": 3, "is_polar": false, "nearest_neighbours_Å": {"As–As": 2.45, "Pd–As": 2.53, "Ca–As": 3.28}, "neighbours": {"Ca": "8 As at 3.28 Å [2 more As at 3.90 Å]", "Pd": "4 As at 2.53 Å and 4 Pd at 3.04 Å [PdAs₄ tetrahedron, angles 106 to 116°]", "As": "1 As at 2.45 Å, 4 Pd at 2.53 Å and 4 Ca at 3.28 Å"}, "shortest_distances_of_other_pairs_Å": {"Ca–Pd": 3.34}, "lowest_mixture_of_other_formulas": [{"formula": "Ca2Pd3As3", "space_group": "Immm", "share_of_atoms": 0.64, "formation_energy_eV_per_atom": -0.917, "structure_is_by_analogy": true}, {"formula": "CaPd3As2", "space_group": "C2/m", "share_of_atoms": 0.24, "formation_energy_eV_per_atom": -0.775, "structure_is_from": "Alexandria"}, {"formula": "PdAs2", "space_group": "Pa-3", "share_of_atoms": 0.12, "formation_energy_eV_per_atom": -0.345, "structure_is_from": "the Materials Project"}], "energy_above_that_mixture_meV_per_atom": 15}, "measured": ["The measured Debye temperature is 276 K, from the heat capacity's T³ term, on a single crystal (Anand et al., arXiv:1304.7148, 2013).", "The measured heat capacity is 24.6 J/(K·mol of atoms), at 300 K, by calorimetry (Anand et al., arXiv:1304.7148, 2013).", "The measured electron–phonon coupling is 0.474, by McMillan's formula from the critical temperature, on a single crystal (Anand et al., arXiv:1304.7148, 2013).", "The measured superconducting critical temperature is 1.27 K, by heat capacity, on a single crystal (Anand et al., arXiv:1304.7148, 2013).", "The measured Sommerfeld coefficient is 6.52 mJ/K² per mole of formula units, from 0.45 to 4.5 K, from the normal-state heat capacity, on a single crystal (Anand et al., arXiv:1304.7148, 2013).", "Measured: Sommerfeld coefficient 1.3 mJ/(K² mol of atoms) (from 0.45 to 4.5 K, from the normal-state heat capacity, on a single crystal).", "Measured: band gap 0 eV (ThCr2Si2 type, collapsed tetragonal, a metal, no gap)."], "notes_on_the_results": {"notes": ["Through its 8 As, Ca shares faces with 4 Ca, edges with 4 Ca and 8 Pd, and corners with 16 Pd. Through its 4 As, Pd shares edges with 4 Ca and 4 Pd, and corners with 8 Ca and 4 Pd (Pd–As–Pd 116°).", "Another structure of this formula, in space group I4/mmm too but with its atoms arranged differently, lies 18 meV per atom above the crystal.", "No lower state came from starting with parallel spins."]}, "run_times": {"relaxation_and_ground_state": ["r²SCAN single point, 5 runs (5 atoms): from 4 s (128 k-points, spin-polarised) to 10 s (400 k-points, spin-polarised, light settings) on 4 vCPUs, summing to 36 s.", "r²SCAN relaxation, 2 runs (5 atoms): 6 s (400 k-points, 4 steps) and 20 s (972 k-points, 5 steps) on 4 vCPUs (Intel Xeon).", "r²SCAN single point with band energies (5 atoms, 512 k-points, bands at 199 k-points): 25 s on 4 vCPUs (AMD EPYC 7R43).", "Together these used 5.8 vCPU-minutes."]}}